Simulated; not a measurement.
{"formula": "Ca4N2S", "space_group": "Cmcm", "property": "surface energy and band edges", "of": {"face": "(1 0 0)", "termination": "Ca4N2S, with Ca4N2S at 1.83 Å beneath it as cut"}, "method": {"name": "r²SCAN on a slab", "program": "dft"}, "notes": ["The cut breaks 11.1 Ca–N (2.44 to 2.60 Å) and 8.3 Ca–S (2.73 to 2.95 Å) bonds per nm², for the two new faces together.", "The slab is bare and stoichiometric. A learned potential (PET-OMat) chose its cut and starting positions, from which r²SCAN relaxed it.", "The remaining notes are on the crystal's structure and ground state.", "The gap in r²SCAN is typically 20 to 30% too narrow, by our tests."], "caution": "Some of these results are doubtful; see the notes after them.", "values": {"surface_energy_J_per_m2": null, "ionisation_energy_eV": null, "electron_affinity_eV": null}, "structure": {"cell": {"a": 3.667, "b": 12.106, "c": 11.931}, "sites": [["Ca", "4a", 0, 0, 0], ["Ca", "4c", 0, 0.4439, 0.25], ["Ca", "8f", 0, 0.2642, 0.604], ["N", "8f", 0, 0.3639, 0.069], ["S", "4c", 0, 0.1111, 0.25]], "relaxed_in": "r²SCAN", "starting_structure": "a calculated one from the Alexandria database", "slab": {"atoms": 84, "thickness_A": 11.0, "surface_cell": {"a": 11.93, "b": 12.11, "gamma": 90.0}}}, "ground_state": {"method": "r²SCAN", "program": "dft", "energy_above_hull_meV_per_atom": 17, "magnetic_order": "none"}, "notes_on_the_results": {"notes": ["More than 3.5 Å below the face, neighbouring atoms move 0.5 Å against each other as the slab relaxes, so it may no longer be a piece of this crystal. So its figures are unreliable, and none is given as a value."], "on_the_method": {"known_error": "None applies, since it gives no value."}}, "run_times": {"this_property": ["The learned potential PET-OMat, first guess at the structure, which DFT may not use (14 atoms): 11 s on 4 vCPUs (AMD EPYC).", "The learned potential PET-OMat, screening and relaxations of candidate slabs, 3 runs (at most 128 atoms): from 40 s (1 face) to 6.9 min (14 faces) on 16 vCPUs, summing to 8.3 min.", "r²SCAN relaxation in a fixed cell, 6 runs (cell with vacuum): from 25 s (28 atoms, 10 k-points, 6 steps) to 50 s (56 atoms, 12 k-points, 5 steps) on 16 vCPUs (AMD EPYC), summing to 3.6 min.", "r²SCAN relaxation in a fixed cell (14 atoms, 15 k-points, cell with vacuum, 5 steps): 27 s on 4 vCPUs (AMD EPYC).", "r²SCAN single point, 10 runs: from 9 s (28 atoms, 72 k-points) to 45 s (56 atoms, 24 k-points, cell with vacuum) on 16 vCPUs, summing to 4.1 min.", "r²SCAN single point, 6 runs: from 12 s (14 atoms, 54 k-points) to 31 s (28 atoms, 10 k-points, cell with vacuum) on 4 vCPUs (AMD EPYC), summing to 1.9 min.", "r²SCAN single point with band energies, 3 runs (cell with vacuum): from 53 s (28 atoms, 64 k-points, bands at 32 k-points) to 84 s (84 atoms, 6 k-points, bands at 14 k-points) on 16 vCPUs (AMD EPYC), summing to 3.6 min.", "r²SCAN single point with band energies, 2 runs (14 atoms, bands at 1 k-point): 8 s (24 k-points) and 14 s (96 k-points) on 4 vCPUs (AMD EPYC).", "HSE06 single point with band energies (14 atoms, 96 k-points, bands at 1 k-point): 35 s on 16 vCPUs (AMD EPYC).", "HSE06 single point, 3 runs (cell with vacuum): from 22 s (14 atoms, 15 k-points) to 2.4 min (56 atoms, 4 k-points) on 16 vCPUs, summing to 4.0 min.", "Together these used 6.6 vCPU-hours.", "These runs were for 4 cuts of its faces together."]}}